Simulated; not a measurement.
{"formula": "BaFe4Sb2O12", "space_group": "I4/m", "property": "relaxed structure and formation energy", "method": {"name": "r²SCAN+U (U = 2.5 eV on Fe)", "program": "dft", "known_error": "On oxides and halides with a U in our tests, it missed measured formation enthalpies by 0.03 eV per atom and volumes by 1% on average. Its competing phases and elements may have used any of our builds. Put on one zero, their energies agreed within 0.13 meV per atom in nine of ten, but about one magnetic run in fifty ended in another state."}, "notes": ["A learned potential took the relaxation's first steps, and DFT finished it. No distortion of lower symmetry was looked for, except any that an order of spins or orbitals brings, so the crystal may be unstable against one.", "The values with spin–orbit coupling rest on a further run, with no atom moved and the spins started along c. All the others leave it out.", "The hull is built from a list of measured and predicted phases of these elements, in the same method. Most of those were relaxed by a learned potential and then loosely by DFT, which in a few left the potential's cell as it was.", "The energies of the metals with a U, and of O₂, F₂ and Cl₂, each have a shift that is fitted to measured formation enthalpies.", "A label such as O1 counts that element's sites, in the structure's order.", "The formation energy is relative to bcc Ba, Fe's fitted energy, rhombohedral Sb and O₂'s fitted energy.", "Our list of phases has no other structure of this formula, so none was compared.", "In our tests on oxides, the gap in r²SCAN with a U missed measured ones by 0.5 eV on average, and was about as often too wide as too narrow.", "r²SCAN+U can choose the wrong magnetic order, or give one to a crystal that really has none."], "caution": "Some of these results are doubtful; see the notes after them.", "values": {"formation_energy_eV_per_atom": -1.915, "energy_above_hull_meV_per_atom": 11, "band_gap_eV": 2.6, "gap_is_direct": true, "least_direct_gap_eV": 2.6, "density_g_per_cm3": 5.55, "volume_Å3_per_atom": 12.54, "magnetic_order": "antiferromagnetic", "kind_of_order_is_decided_in_this_method": true, "net_moment_μB_per_formula_unit": 0.0, "formation_energy_with_spin_orbit_eV_per_atom": -1.91, "band_gap_with_spin_orbit_eV": 2.59, "dimensions_of_bonding": 3, "is_polar": false, "nearest_neighbours_Å": {"Fe–O": 1.95, "Sb–O": 1.95, "Ba–O": 2.78}, "neighbours": {"Ba": "8 O (4 at 2.78 and 4 at 3.26 Å) [4 more O at 3.43 Å]", "Fe": "6 O at 1.95 to 2.10 Å [FeO₆ octahedron, angles 80 to 102°]", "Sb": "6 O (1 at 1.95, 2 at 1.99 and 3 at 2.00 Å) [SbO₆ octahedron, angles 82 to 99°]", "O1": "1 Sb at 2.00 Å, 2 Fe at 2.09 Å and 2 Ba at 3.26 Å", "O2": "1 Sb at 1.95 Å and 2 Fe at 1.98 Å", "O3": "2 Fe at 1.95 and 1.99 Å and 1 Sb at 1.99 Å", "O4": "1 Sb at 2.00 Å, 2 Fe at 2.07 and 2.10 Å and 1 Ba at 2.78 Å"}, "shortest_distances_of_other_pairs_Å": {"Fe–Fe": 3.04, "Fe–Sb": 3.07, "Ba–Fe": 3.79}, "lowest_mixture_of_other_formulas": [{"formula": "Fe2O3", "space_group": "R-3c", "share_of_atoms": 0.526, "formation_energy_eV_per_atom": -1.703, "structure_is_from": "the Materials Project"}, {"formula": "BaSb2O6", "space_group": "P-31m", "share_of_atoms": 0.474, "formation_energy_eV_per_atom": -2.174, "structure_is_from": "the Materials Project"}], "energy_above_that_mixture_meV_per_atom": 11}, "structure": {"cell": {"a": 10.194, "c": 9.174}, "sites": [["Ba", "4e", 0, 0, 0.2219], ["Fe", "16i", 0.1482, 0.3374, 0.1657], ["Sb", "8h", 0.1684, 0.652, 0], ["O", "8h", 0.1535, 0.1965, 0], ["O", "8h", 0.1585, 0.4609, 0], ["O", "16i", 0.0427, 0.67, 0.165], ["O", "16i", 0.1523, 0.2011, 0.3371]], "relaxed_in": "r²SCAN+U (U = 2.5 eV on Fe)", "before_relaxation": {"source": "a guess, made by putting other elements into another crystal's structure, and relaxing or resizing it with learned potentials", "space_group": "I4/m", "cell": {"a": 9.911, "c": 8.917}, "sites": [["Ba", "4e", 0, 0, 0.2193], ["Fe", "16i", 0.1499, 0.3338, 0.1656], ["Sb", "8h", 0.1612, 0.6492, 0], ["O", "8h", 0.1498, 0.1994, 0], ["O", "8h", 0.1565, 0.4522, 0], ["O", "16i", 0.0378, 0.6681, 0.1712], ["O", "16i", 0.1554, 0.2022, 0.3347]]}}, "notes_on_the_results": {"notes": ["In a separate calculation of its elastic constants at 0 K, a strain lowered the structure's energy, so it came out mechanically unstable. These values are for it undistorted.", "Through its 8 O, Ba shares a face with 1 Ba, edges with 4 Fe, and corners with 8 Fe and 8 Sb. Through its 6 O, Fe shares edges with 1 Ba, 2 Fe and 2 Sb, and corners with 2 Ba, 2 Fe (Fe–O–Fe 127°) and 2 Sb. Through its 6 O, Sb shares edges with 4 Fe, and corners with 4 Ba and 4 Fe.", "The relaxed crystal is itself among the listed phases, one built by analogy with a form of BaAl₄Sb₂O₁₂.", "Occupations of the d shells' natural orbitals, out of 1 for each spin, with U = 2.5 eV on Fe: Fe, majority 1.00 × 3, 0.99 × 2 and minority 0.26 × 2, 0.10, 0.09, 0.06.", "The band gap is direct, at Γ."]}, "run_times": {"relaxation_and_ground_state": ["The learned potential PET-OMat, first guess at the structure, which DFT may not use (38 atoms): 9 s on 4 vCPUs (AMD EPYC).", "r²SCAN+U single point, 33 runs (spin-polarised): from 8 s (38 atoms, 3×3×3 k-mesh, light settings) to 39 s (38 atoms, 96 k-points) on 16 vCPUs (AMD EPYC), summing to 12 min.", "r²SCAN+U single point (38 atoms, 3×3×3 k-mesh, light settings): 21 s on 4 vCPUs (AMD EPYC).", "r²SCAN+U relaxation, 3 runs (38 atoms, 3×3×3 k-mesh, spin-polarised): from 24 s to 33 s (both of those: 7 steps) on 16 vCPUs (AMD EPYC), summing to 86 s.", "r²SCAN+U search for the lowest filling of the orbitals (38 atoms, 2×2×2 k-mesh, spin-polarised, light settings): 2.9 min on 4 vCPUs (AMD EPYC).", "r²SCAN+U single point with band energies, 3 runs (38 atoms, spin-polarised): from 26 s (3×3×3 k-mesh, bands at 8 k-points) to 72 s (96 k-points, bands at 34 k-points) on 16 vCPUs (AMD EPYC), summing to 2.4 min.", "r²SCAN+U+SOC single point with band energies (38 atoms, 3×3×3 k-mesh, bands at 8 k-points): 47 s on 16 vCPUs (AMD EPYC).", "Together these used 4.6 vCPU-hours."]}}